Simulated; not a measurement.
{"formula": "Cs2NaVCl6", "space_group": "Fm-3m", "property": "band gap", "method": {"name": "HSE06, without phonons or spin–orbit coupling", "program": "dft", "known_error": "In our tests on 44 magnetic insulators of 3d metals, HSE06 missed the measured gap, mostly an edge of absorption, by 0.7 eV on average, and was usually too wide."}, "notes": ["The least direct gap is taken within one spin.", "Excitations within a partly filled d shell can absorb light far below this gap.", "The remaining notes are on the crystal's structure and ground state.", "r²SCAN+U+rVV10 can choose the wrong magnetic order, or give one to a crystal that really has none."], "caution": "The crystal's structure or ground state is in some doubt; see the notes after the results.", "structure": {"cell": {"a": 10.259}, "sites": [["Cs", "8c", 0.25, 0.25, 0.25], ["Na", "4a", 0, 0, 0], ["V", "4b", 0.5, 0.5, 0.5], ["Cl", "24e", 0.2664, 0, 0]], "relaxed_in": "r²SCAN+U+rVV10 (U = 1 eV on V)", "starting_structure": "a measured one from the Crystallography Open Database"}, "values": {"band_gap_eV": 2.96, "gap_type": "indirect", "valence_top_at": "X", "conduction_bottom_at": "Γ", "least_direct_gap_eV": 3.09, "least_direct_gap_at": "X", "sizes_of_the_largest_moments_within_atomic_spheres_μB": {"V": 1.76}}, "measured": ["Measured: band gap 2.64 eV (optical absorption)."], "ground_state": {"method": "r²SCAN+U+rVV10", "program": "dft", "energy_above_hull_meV_per_atom": 0, "band_gap_eV": 1.51, "magnetic_order": "ferromagnetic", "kind_of_order_is_decided_in_this_method": false}, "notes_on_the_results": {"notes": ["Both edges belong to the majority spin.", "The remaining notes are on the crystal's structure and ground state.", "The magnetic order is undecided, since the lowest states are too close to rank with confidence. The spins lie 7.3 Å or more apart and hardly couple, so they would be paramagnetic at all but the lowest temperatures.", "The gap depends on the order: in r²SCAN+U+rVV10 and on the same k-points, another state, with opposed spins and no net moment, has a gap that is 0.11 eV wider."]}, "run_times": {"this_property": ["HSE06 single point with band energies (10 atoms, 3×3×3 k-mesh, bands at 3 k-points, spin-polarised): 25 s on 16 vCPUs (AMD EPYC)."]}}